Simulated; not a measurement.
{"step": "cyclo[C(CH3)(NCH3)N(CH3)SiH]* → cyclo[C(CH3)(NCH3)N(CH3)Si]* + H*", "face": "Ir(111)", "about": "Part of a network of reactions for the thermal atomic layer deposition of Ir on itself. The slab was cut from the crystal at rev-vdW-DF2's lattice (a = 3.859 Å), and is 11.1 Å thick, with its lowest 67% of atoms held. In rev-vdW-DF2's tests of this slab with Cl, CO and an adatom, a finer k-mesh than the energies' moved an energy of adsorption by up to 0.02 eV (1.0%), a wider cell (where the site was the same) by 0.05 eV (2.3%), and more held layers by 0.06 eV (2.9%), where the percentages are of those energies' mean size.", "method": "Plane-wave PAW DFT in our DFT code. rev-vdW-DF2 made the structures and vibrations, from starts that learned potentials proposed, and r²SCAN+rVV10, optB88-vdW and RPBE are single points on those structures. optB88-vdW is close kin to rev-vdW-DF2, so their agreement shows little, and RPBE has no dispersion, so it binds large fragments too weakly. A star marks what is adsorbed. Each fragment is alone in its cell on a clean face, where a film that grows is crowded and rough. Energies are electronic, with no zero-point energy unless they say so. The slab is Ir96, with its lowest 64 atoms held, in a cell of 1.03 nm² by 30 Å, with a dipole correction. Its k-mesh is 2×2 shifted for structures and 3×3 shifted for energies, which are extrapolated from a Gaussian smearing of 0.2 eV. Each energy had a search for lower electronic states. rev-vdW-DF2's also tested for a magnet, and the other methods have spin only where it found one. Wavenumbers are with the slab held still, so by the reduced mass the stretch of a bond to one of its atoms is too low, by up to about half where that atom is much the lighter. Reactants and products are each at their lowest found, and apart, from runs that aren't among those timed here. Atoms count as bonded within 1.22 times the sum of their covalent radii plus 0.1 Å, and hollows of different stacking aren't told apart.", "search": "The learned potential PET-MAD began 36 scans and 80 guesses with the bonds half made, and refined the lowest, which it also tried at 24 other places. Another learned potential climbed from 32 copies of the lowest tops. DFT tried 1 of the lowest paths, and a lower one may exist. Moves between sites and conformers are taken to be faster than the step. One calculator jumped between all these structures, which is the likely cause of any warning on its trajectory's energy.", "known_errors": ["Against 15 barriers of small molecules on Ru, Rh, Ir and NiAl, derived from measurements (three are those of functionals that match molecular beams, one of them RPBE), the mean absolute error was 0.41 eV (46% of the mean size) in rev-vdW-DF2, 0.50 (55%) in r²SCAN+rVV10, 0.35 (39%) in optB88-vdW and 0.16 (18%) in RPBE. On average rev-vdW-DF2 put the 7 from the gas 0.56 eV (77%) too low, the 5 splittings on the surface 0.29 eV (31%) too low and the 3 recombinations 0.28 eV (22%) too high. In rev-vdW-DF2, 29 differences between them of over 0.2 eV (0.87 on average) were 58% off, and 86% had the right sign. So rev-vdW-DF2 missed our pass mark (0.2 eV and 25%, with differences under 50% off and 85% right in sign). RPBE met it. Trends between faces are barely tested. No measured case had a halogen, a precursor or a large ligand, or was on Mo or a silicide.", "A random 162 steps were searched again on PET-MAD alone, about three times as hard and from another seed. In rev-vdW-DF2 its top was over 0.1 eV lower (about 14% of a typical barrier) in 24, and that much higher in 11. Only 10 of the lower ones were converged saddles that lead to the products, and those were at most 0.5 eV lower.", "As a test of the program alone, VASP made r²SCAN+rVV10 single points on the same structures for 1099 steps of smaller fragments without spin. Its barriers differed from our DFT code's by a mean 0.004 eV (0.6% of their mean size), and by at most 0.03."], "outcome": "The top is a saddle that was converged on DFT's forces, with a negative curvature along its mode. DFT relaxations from its two sides gave the structures before and after it. Those could stop at 0.05 eV/Å, so either may be a shelf and no true minimum.", "top_above_the_reactants_eV": {"rev-vdW-DF2": 0.45, "r²SCAN+rVV10": 0.41, "optB88-vdW": 0.51, "RPBE": 0.44, "range": "0.10 eV, 22% of their mean size (0.10 eV without RPBE)"}, "reaction_energy_eV": {"rev-vdW-DF2": -0.71, "r²SCAN+rVV10": -0.88, "optB88-vdW": -0.62, "RPBE": -0.72, "range": "0.26 eV, 35% of their mean size (0.26 eV without RPBE)", "signs": "agree"}, "rates": {"about": "By transition-state theory, at kT/h over the highest in free energy of the top and the two sides, with no tunnelling, diffusion or count of equivalent paths. Where two fragments meet, a constant is per site, and is to be multiplied by both coverages. The adsorbate's atoms vibrate harmonically on a rigid slab, with imaginary modes and those under 50 cm⁻¹ raised to that, which understates the entropy of what is loosely bound.", "°C": [200, 300, 400], "forward": {"rev-vdW-DF2_zero_point_change_to_the_top_eV": -0.07, "rev-vdW-DF2_prefactor_over_the_top_at_300_°C_per_s": "1.5e+13", "log10_rate_constant_per_s": {"rev-vdW-DF2": [9.0, 9.7, 10.3], "r²SCAN+rVV10": [9.5, 10.1, 10.6], "optB88-vdW": [8.4, 9.2, 9.9], "RPBE": [9.1, 9.9, 10.4], "range": [1.1, 0.9, 0.7], "range_without_RPBE": [1.1, 0.9, 0.7]}}, "backward": {"rev-vdW-DF2_zero_point_change_to_the_top_eV": -0.04, "rev-vdW-DF2_prefactor_over_the_top_at_300_°C_per_s": "1.4e+13", "log10_rate_constant_per_s": {"rev-vdW-DF2": [1.2, 3.3, 4.8], "r²SCAN+rVV10": [-0.2, 2.2, 3.8], "optB88-vdW": [1.5, 3.6, 5.0], "RPBE": [1.2, 3.3, 4.8], "range": [1.7, 1.4, 1.2], "range_without_RPBE": [1.7, 1.4, 1.2]}}}, "in_rev-vdW-DF2": {"apart": {"cyclo[C(CH3)(NCH3)N(CH3)SiH]*": "N to 1 Ir (×2); C to 1 Ir; Si to 3 Ir", "cyclo[C(CH3)(NCH3)N(CH3)Si]*": "N to 2 Ir; C to 1 Ir; Si to 3 Ir", "H*": "H to 1 Ir"}, "along_the_path": {"before": {"eV_against_the_top_on_the_structures_mesh": -0.36, "parting_Si11–H12_Å": 1.5, "bonded": "N to 2 Ir; C to 1 Ir; Si to 3 Ir; N to 1 Ir"}, "top": {"eV_against_the_top_on_the_structures_mesh": 0.0, "parting_Si11–H12_Å": 1.57, "bonded": "N to 2 Ir; C to 1 Ir; Si to 3 Ir"}, "after": {"eV_against_the_top_on_the_structures_mesh": -0.34, "parting_Si11–H12_Å": 2.69, "bonded": "N to 2 Ir; C to 1 Ir; Si to 3 Ir; H to 1 Ir"}}, "at_the_top": {"bonds_to_the_slab_Å": {"N5–Ir(s)": [2.1, 2.17], "C6–Ir(s)": [2.17], "Si11–Ir(s)": [2.26, 2.38, 2.74]}, "own_bonds_Å": {"C1–N5": 1.48, "N5–C6": 1.49, "C6–C7": 1.54, "C6–Si11": 2.38, "Si11–H12": 1.57, "C6–N13": 1.48, "Si11–N13": 1.75, "N13–C14": 1.46}, "bader_charge_e": 0.56, "bader_charges_e": {"C1": 0.3, "N5": -0.89, "C6": 0.45, "C7": -0.0, "Si11": 2.12, "N13": -1.36, "C14": 0.34}, "work_function_eV": {"clean": 5.75, "with_it": 4.28}, "d_band_centre_of_the_bonded_atoms_when_clean_eV": -2.13, "largest_move_of_a_slab_atom_Å": 0.15, "wavenumbers_cm-1": "510i 43 111 123 140 158 176 211 242 260 274 290 312 320 364 393 485 506 620 690 709 737 823 997 1012 1019 1069 1072 1083 1117 1126 1167 1344 1371 1396 1398 1409 1420 1427 1440 1451 1715 2895 2903 2926 2965 2979 2989 3005 3013 3014", "structure_Å": "C1 0.00 0.00 2.83; H2 -0.94 0.14 3.39; H3 -0.01 -1.01 2.40; H4 0.86 0.09 3.50; N5 0.09 0.99 1.74; C6 0.39 2.39 2.13; C7 1.71 2.46 2.91; H8 2.13 3.48 2.88; H9 2.46 1.77 2.50; H10 1.54 2.20 3.97; Si11 -0.32 4.65 1.87; H12 1.00 5.42 2.26; N13 -0.64 3.21 2.81; C14 -1.00 3.04 4.21; H15 -1.73 3.82 4.47; H16 -0.14 3.13 4.91; H17 -1.48 2.07 4.38; Ir(s) 1.47 0.77 0.08; Ir(s) -1.22 0.84 0.10; Ir(s) 0.24 3.16 0.10; Ir(s) -1.29 5.59 0.05; Ir(s) 1.54 5.56 0.08"}}, "run_times": ["a search for a fragment's poses with the learned potential PET-MAD (113 atoms): 1,414 s on 16 vCPUs (AMD EPYC).", "a search for a step's saddles with the learned potential PET-MAD (113 atoms): 3,646 s on 16 vCPUs (Intel Xeon).", "rev-vdW-DF2 search for a saddle and its ends in our DFT code, with the learned potential PET-MAD choosing the steps (113 atoms): 786 s on 16 vCPUs (AMD EPYC).", "rev-vdW-DF2 relaxation of a slab in our DFT code (96 atoms): 58 s on 16 vCPUs (AMD EPYC).", "rev-vdW-DF2 single point on a slab in our DFT code, with a search for lower electronic states, 3 runs (96 to 113 atoms): 37 to 609 s each on 16 vCPUs (AMD EPYC).", "r²SCAN+rVV10 single point on a slab in our DFT code, with a search for lower electronic states, 2 runs (96 to 113 atoms): 276 to 487 s each on 16 vCPUs (AMD EPYC, Intel Xeon).", "optB88-vdW single point on a slab in our DFT code, with a search for lower electronic states, 2 runs (96 to 113 atoms): 70 to 146 s each on 16 vCPUs (AMD EPYC, Intel Xeon).", "RPBE single point on a slab in our DFT code, with a search for lower electronic states, 2 runs (96 to 113 atoms): 52 to 94 s each on 16 vCPUs (AMD EPYC, Intel Xeon).", "searches for saddles and their ends with a learned potential, and not DFT (113 atoms): 25 s on one shared H100.", "rev-vdW-DF2 force constants of an adsorbate by finite differences in our DFT code, 3 runs (113 atoms): 923 to 1,903 s each on 16 vCPUs (AMD EPYC, Intel Xeon)."]}